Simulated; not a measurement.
{"formula": "Pd3PtSb2", "space_group": "Cmc2_1", "property": "Mössbauer parameters", "of": {"nucleus": "121Sb"}, "method": {"name": "r²SCAN", "program": "dft", "known_error": "In our tests its isomer shifts missed 16 measured ones by 0.5 mm/s on average, and its quadrupole couplings missed 83 measured ones of various elements, three of them Sb's, by 10% in the median."}, "notes": ["The parameters are for atoms at rest. Velocities are for the γ ray of 37.13 keV. The coupling is eQVzz, for the ground level's tabulated quadrupole moment Q of −543 mb (Stone, IAEA, INDC(NDS)-0833, 2021). A site's number counts its element's sites in the structure's order.", "The isomer shift is against InSb, from the density at the nucleus by a straight line that is fitted to the measured shifts of 16 sites. In our tests that line put InSb itself at +0.47 mm/s, and not at zero. How well it ranks similar crystals hasn't been tested.", "Spin–orbit coupling is left out, which can move the gradients at and beside Pt and Sb. In our tests it moved some heavy elements' by next to nothing, and Bi's in Bi₂Se₃ by over half."], "structure": {"cell": {"a": 3.56, "b": 17.495, "c": 6.852}, "sites": [["Pd", "4a", 0, 0.0383, 0], ["Pd", "4a", 0, 0.1712, 0.4006], ["Pd", "4a", 0, 0.413, 0.1808], ["Pt", "4a", 0, 0.3279, 0.5547], ["Sb", "4a", 0, 0.2039, 0.7843], ["Sb", "4a", 0, 0.4433, 0.8072]], "relaxed_in": "r²SCAN", "starting_structure": "a calculated one, made by putting other elements into a structure from the Materials Project or the Crystallography Open Database and relaxing it with the learned potential PET-OMat"}, "values": {"sites": {"Sb1": {"isomer_shift_mm_per_s": 1.21, "quadrupole_coupling_mm_per_s": 3.92, "Vzz_1e21_V_per_m2": -8.93, "asymmetry": 0.62, "Vzz_axis": "at 43° to its shortest bond (to Pt)"}, "Sb2": {"isomer_shift_mm_per_s": 1.52, "quadrupole_coupling_mm_per_s": -6.0, "Vzz_1e21_V_per_m2": 13.7, "asymmetry": 0.38, "Vzz_axis": "along a"}}, "mean_isomer_shift_mm_per_s": 1.36}, "ground_state": {"method": "r²SCAN", "program": "dft", "energy_above_hull_meV_per_atom": 15, "magnetic_order": "none"}, "notes_on_the_results": {"notes": ["By Löwdin's projections, Sb1's valence shell holds 1.61 s and 3.31 p electrons, of which the p orbital along the axis of Vzz holds 1.15 electrons, and the two across it 1.08 each on average; Sb2's valence shell holds 1.56 s and 3.36 p electrons, of which the p orbital along the axis of Vzz holds 1.03 electrons, and the two across it 1.16 each on average. These counts move charge from anions to cations, so they compare only between sites with like neighbours, and to about 0.03 electron. In our tests an imbalance of under 0.2 electron followed the gradient poorly. In a few test crystals an s electron was worth about −19 mm/s of shift, and a p electron +1."]}, "run_times": {"this_property": ["r²SCAN single point with electric field gradients (12 atoms, 900 k-points): 33 s on 16 vCPUs (AMD EPYC).", "r²SCAN single point with electric field gradients (12 atoms, 400 k-points): 48 s on 4 vCPUs (AMD EPYC).", "r²SCAN single point (12 atoms, 400 k-points): 63 s on 4 vCPUs (AMD EPYC).", "Together these used 16 vCPU-minutes."]}}